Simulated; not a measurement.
{"formula": "GaAlSb2", "space_group": "I-42d", "property": "pair of antisites", "of": {"defect": "Al and Ga on each other's sites", "charge": 0}, "method": {"name": "r²SCAN+rVV10 supercell, relaxed in a fixed cell", "program": "dft", "known_error": "It wasn't checked against measurement; in seven tests a larger cell changed it by up to 0.34 eV, and may change it by more where the two atoms aren't neighbours or leave their sites."}, "notes": ["Two nearby atoms of unlike elements, from among Al, Ga and Sb, were exchanged in a supercell of 64 atoms that repeats every 12.3 Å, and all atoms were relaxed in the fixed cell.", "Only the neutral defect was calculated, though in a crystal with a gap a charged one may cost less.", "The values leave out spin–orbit coupling.", "The remaining notes are on the crystal's structure and ground state.", "Without spin–orbit coupling, a narrow gap in r²SCAN+rVV10 of a compound of Sb, Te, Hg or Tl can be too wide as well as too narrow.", "With spin–orbit coupling a gap in r²SCAN+rVV10 is usually too narrow, so it needn't be nearer the real one than the gap without."], "caution": "Some of these results are doubtful; see the notes after them.", "structure": {"cell": {"a": 6.141, "c": 12.228}, "sites": [["Ga", "4a", 0, 0, 0], ["Al", "4b", 0, 0, 0.5], ["Sb", "8d", 0.2476, 0.25, 0.125]], "relaxed_in": "r²SCAN+rVV10", "starting_structure": "a calculated one from the Alexandria database"}, "values": {"energy_to_exchange_two_nearby_atoms_eV": -0.01}, "ground_state": {"method": "r²SCAN+rVV10", "program": "dft", "energy_above_hull_meV_per_atom": 3, "magnetic_order": "none"}, "notes_on_the_results": {"notes": ["The cheapest pair is Al–Ga (4.33 Å), whose exchange takes −0.01 eV. Since that is below zero, the crystal is lower with some atoms exchanged than in this order.", "The mean distance to the atoms that were nearest to each site goes from 2.66 to 2.65 Å with Ga on Al's site (4 Sb) and from 2.65 to 2.66 Å with Al on Ga's site (4 Sb).", "The crystal's gap in r²SCAN+rVV10 is 1.10 eV, and the swap leaves no level deep in it, and no free electrons or holes.", "A learned potential (PET-OMat) gave DFT its first guess, and found no other low minimum by pushing the atoms around this pair, leaving aside any in which it goes back. Further pairs were relaxed only with that potential, which puts Ga–Sb (2.65 Å) and Al–Sb (2.66 Å) higher, though it can misrank them."]}, "run_times": {"this_property": ["The learned potential PET-OMat, relaxations of a supercell with an antisite pair (64 atoms, 3 defect positions): 26 s on 16 vCPUs (AMD EPYC).", "r²SCAN+rVV10 relaxation in a fixed cell, 2 runs (64 atoms, 9 k-points, 4 steps): 61 to 68 s each on 16 vCPUs (AMD EPYC).", "r²SCAN+rVV10 single point, 3 runs (64 atoms): from 69 s (16 k-points) to 95 s (9 k-points, spin-polarised) on 16 vCPUs (AMD EPYC), summing to 4.2 min.", "r²SCAN+rVV10 single point, 2 runs (8 atoms): 9 s (72 k-points) and 11 s (128 k-points) on 4 vCPUs (AMD EPYC).", "Together these used 1.8 vCPU-hours.", "Its runs, timed or not, include those on the perfect crystal."]}}